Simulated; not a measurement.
{"formula": "SrCa4Sn15", "space_group": "P4/mmm", "property": "electric field gradients and quadrupole couplings", "method": {"name": "r²SCAN", "program": "dft", "known_error": "In our tests on 74 crystals, 83 quadrupole couplings of various elements lay typically 10% from the measured ones, and within 25% four times in five, though small ones can be far off."}, "notes": ["The gradients are for atoms at rest. Vzz is the tensor's principal value of largest size. A coupling is the size of eQVzz/h, for the isotope's tabulated quadrupole moment Q (Stone, IAEA, INDC(NDS)-0833, 2021). A site's number counts its element's sites in the structure's order.", "Spin–orbit coupling is left out, which can move the gradients at and beside Sn. In our tests it moved some heavy elements' by next to nothing, and Bi's in Bi₂Se₃ by over half.", "The remaining notes are on the crystal's structure and ground state.", "r²SCAN puts grey tin, the reference for Sn, about 0.1 eV per atom too far below white tin, the metal (against the real difference in Mehl et al., arXiv:2010.07168). So a metal's formation energy can be about 0.1 eV too high for each Sn atom, as our fit to measured intermetallics also finds, with a wide scatter. That changes its energy above the hull only where elemental Sn is a competing phase."], "structure": {"cell": {"a": 4.76, "c": 23.787}, "sites": [["Sr", "1a", 0, 0, 0], ["Ca", "2g", 0, 0, 0.2025], ["Ca", "2g", 0, 0, 0.4008], ["Sn", "1c", 0.5, 0.5, 0], ["Sn", "2e", 0, 0.5, 0.5], ["Sn", "2h", 0.5, 0.5, 0.2026], ["Sn", "2h", 0.5, 0.5, 0.401], ["Sn", "4i", 0, 0.5, 0.1037], ["Sn", "4i", 0, 0.5, 0.3018]], "relaxed_in": "r²SCAN", "starting_structure": "a calculated one from the Alexandria database"}, "values": {"sites": {"Sr": {"Vzz_1e21_V_per_m2": 0.91, "asymmetry": 0.0, "isotope": "87Sr", "quadrupole_coupling_size_MHz": 6.74, "highest_NQR_line_MHz": 1.12}, "Ca1": {"Vzz_1e21_V_per_m2": -0.1, "asymmetry": 0.0, "Vzz_axis": "along c", "isotope": "43Ca", "quadrupole_coupling_size_MHz": 0.102, "highest_NQR_line_MHz": 0.022}, "Ca2": {"Vzz_1e21_V_per_m2": -0.04}, "Sn1": {"Vzz_1e21_V_per_m2": 16.2, "asymmetry": 0.0}, "Sn2": {"Vzz_1e21_V_per_m2": 13.0, "asymmetry": 0.02}, "Sn3": {"Vzz_1e21_V_per_m2": 11.8, "asymmetry": 0.0}, "Sn4": {"Vzz_1e21_V_per_m2": 12.5, "asymmetry": 0.0}, "Sn5": {"Vzz_1e21_V_per_m2": 13.1, "asymmetry": 0.03}, "Sn6": {"Vzz_1e21_V_per_m2": 13.1, "asymmetry": 0.01}}}, "ground_state": {"method": "r²SCAN", "program": "dft", "energy_above_hull_meV_per_atom": 60, "magnetic_order": "none"}, "notes_on_the_results": {"notes": ["At Sr, Sn1, Sn2, Sn3, Sn4, Sn5 and Sn6, a coarser mesh of k-points may change the gradient by up to a quarter, or by 0.04 × 10²¹ V/m² where it is small.", "At Ca2 the asymmetry comes out as 0.00, with Vzz along c, and 43Ca's coupling and highest NQR line as 0.036 and 0.008 MHz. Only Vzz is given as a value, and it shows only that the gradient is near zero, since in a metal so small a one may be mostly the k-mesh's noise."]}, "run_times": {"this_property": ["r²SCAN single point with electric field gradients, 2 runs (20 atoms): 14 s (256 k-points) and 17 s (392 k-points) on 16 vCPUs (AMD EPYC)."]}}